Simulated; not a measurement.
{"formula": "EuAuSb", "space_group": "P6_3/mmc", "property": "plasma frequency and Fermi velocity", "method": {"name": "r²SCAN+rVV10", "program": "The DFT code and BoltzTraP2 26.3.1", "known_error": "In our tests on 28 metals, its plasma frequencies missed the measured ones by 13% in the median and were mostly too high, most of all in the magnets Fe and FeSn, at 1.7 and 2.6 times the measured."}, "notes": ["BoltzTraP2 interpolated the bands from 4930 irreducible k-points. The sums over the Fermi surface are at 300 K, without spin–orbit coupling. The plasma frequency is Drude's, unscreened. All electrons are taken to have one mean free path λ, which isn't calculated. Correlations that make electrons heavier are left out.", "These are the figures of the magnetic order that is given, and can change much with that order.", "The remaining notes are on the crystal's structure and ground state.", "r²SCAN can make the volume of a compound of divalent Eu 5% too small."], "caution": "Some of these results are doubtful; see the notes after them.", "structure": {"cell": {"a": 4.681, "c": 8.296}, "sites": [["Eu", "2a", 0, 0, 0], ["Au", "2c", "1/3", "2/3", 0.25], ["Sb", "2d", "1/3", "2/3", 0.75]], "relaxed_in": "r²SCAN+rVV10", "starting_structure": "a measured one from the Crystallography Open Database"}, "values": {"plasma_frequency_eV": 1.53, "rms_fermi_velocity_1e5_m_per_s": 4.45, "resistivity_times_mean_free_path_1e-16_ohm_m2": 108, "lowest_plasma_frequency_eV": 0.68, "highest_plasma_frequency_eV": 1.81, "resistivity_times_mean_free_path_along_best_axis_1e-16_ohm_m2": 80.8, "resistivity_times_mean_free_path_along_worst_axis_1e-16_ohm_m2": 325, "spin_polarisation_of_current_percent": 45}, "ground_state": {"method": "r²SCAN+rVV10", "program": "dft", "energy_above_hull_meV_per_atom": 0, "magnetic_order": "ferromagnetic"}, "notes_on_the_results": {"notes": ["The plasma frequency is 1.81 eV in the ab plane and 0.68 along c, with a root mean square of 1.53.", "The resistivity times λ is 80.8 × 10⁻¹⁶ Ω m² in the ab plane and 325 along c, with a harmonic mean of 108.", "The mean plasma frequency is 1.30 eV for the majority spin and 0.80 eV for the minority spin, which add in squares. In these sums the two spins have 0.11 and 0.01 states per eV and atom, with root-mean-square velocities of 3.98 and 7.54 × 10⁵ m/s. With one relaxation time, the current's spin polarisation is 45%, in favour of the majority spin.", "r²SCAN+rVV10 puts europium's filled 4f states too high, so the real crystal may be a semiconductor, with no Fermi surface.", "The remaining notes are on the crystal's structure and ground state.", "r²SCAN puts europium's filled 4f states too high, which often closes a gap, and then makes its magnetic order unreliable. In that functional the crystal's electrons nearly fill whole bands, so the real one may well be a semiconductor.", "Spin–orbit coupling takes the ground state's density of states at the Fermi level from 0.14 to 0.23 per eV per atom.", "r²SCAN+rVV10 can choose the wrong magnetic order in a metal."]}, "run_times": {"this_property": ["r²SCAN+rVV10 single point with band energies, 21 runs (6 atoms, 648 k-points, spin-polarised): from 12 s (bands at 56 k-points) to 33 s (bands at 588 k-points) on 16 vCPUs (AMD EPYC), summing to 8.6 min.", "BoltzTraP2, band interpolation and Boltzmann transport, 5 runs (6 atoms, 22 bands): from 17 s (56 irreducible k-points) to 64 s (1,764 irreducible k-points) on 4 vCPUs (AMD EPYC), summing to 2.6 min.", "BoltzTraP2, band interpolation and Boltzmann transport (6 atoms, 22 bands, 4,930 irreducible k-points): 3.2 min on 32 vCPUs (AMD EPYC).", "Together these used 4.2 vCPU-hours."]}}